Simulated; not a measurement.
{"formula": "Cd2SiAs4", "space_group": "Pnma", "property": "point defect", "of": {"defect": "As vacancy", "site": ["As", "4c", 0.1049, 0.25, 0.9625]}, "method": {"name": "r²SCAN supercell at one k-point, searched from several starting structures in PBEsol, corrected for its size, and set against HSE06's band edges", "program": "VASP 6.6.1, with our DFT code for the band edges and the permittivity, and pydefect 0.10.1 for the correction"}, "caution": "Some of these results are doubtful; see the notes after them.", "structure": {"cell": {"a": 7.279, "b": 7.362, "c": 12.652}, "sites": [["Cd", "8d", 0.0986, 0.0158, 0.13], ["Si", "4c", 0.4187, 0.25, 0.9195], ["As", "4c", 0.1049, 0.25, 0.9625], ["As", "4c", 0.1099, 0.25, 0.4264], ["As", "8d", 0.0389, -0.005, 0.673]], "relaxed_in": "r²SCAN", "starting_structure": "a guess, made by putting other elements into another crystal's structure, and relaxing or resizing it with learned potentials"}, "values": {"host_band_gap_eV": 0.77, "stable_charges": [1, 0, -1, -2, -3], "further_charges_may_be_stable": true, "transition_levels": [{"charges": "+1/0", "above_valence_band_eV": 0.1, "below_conduction_band_eV": 0.68}, {"charges": "0/-1", "above_valence_band_eV": 0.25, "below_conduction_band_eV": 0.52}, {"charges": "-1/-2", "above_valence_band_eV": 0.49, "below_conduction_band_eV": 0.28}, {"charges": "-2/-3", "above_valence_band_eV": 0.71, "below_conduction_band_eV": 0.06}], "formation_energy_with_fermi_level_at_valence_band_top_eV": {"+1": 2.14, "0": 2.24, "-1": 2.49, "-2": 2.98, "-3": 3.69}, "formation_energy_with_fermi_level_in_mid_gap_eV": 2.1, "growth_for_these_energies": {"favours_the_defect": "most", "chemical_potentials_from_elements_at_0_K_eV": {"As": -0.11}, "in_equilibrium_with": ["the phases into which the crystal would decompose, in its place", "solid CdAs₂ from the Materials Project", "solid Cd₃As₂ from the Materials Project"]}, "opposite_growth": {"chemical_potentials_from_elements_at_0_K_eV": {"As": 0.0}, "in_equilibrium_with": ["the phases into which the crystal would decompose, in its place", "elemental As"], "adds_to_formation_energy_eV": 0.11}, "unpaired_electrons": {"+1": 0, "0": 1, "-1": 0, "-2": 1, "-3": 0}, "capture_of_a_carrier": {"charge_before": -2, "captures": "hole", "zero_phonon_line_eV": 0.49, "relaxation_energy_eV": 0.17, "mean_phonon_energy_meV": 17, "huang_rhys_factor": 9.8, "classical_barrier_to_nonradiative_capture_eV": 0.15, "emission_peak_if_radiative_eV": 0.32, "emission_width_at_300_K_eV": 0.23}}, "ground_state": {"method": "r²SCAN", "program": "our DFT code", "energy_above_hull_meV_per_atom": 6, "magnetic_order": "none"}, "notes_on_the_results": {"notes": ["Charges from +3 to −3 were calculated, in a supercell of 56 atoms whose images lie 10.4 Å apart. There, at one mean-value k-point, away from Γ, VASP relaxed 19 defect structures with PBEsol, and then, with r²SCAN, the best at each charge that the defect held. A relaxation stops, often at its first step in the second functional, once it is predicted to gain under 4 meV more in the first or 8 meV in the second, and that gain is counted. One that runs out of steps may have up to 50 meV left. The size correction (after Kumagai and Oba) uses a static permittivity of 15.3 to 17.7 by axis. Of three sites it is on the one that is lowest at a charge of +1, by 0.05 and 0.53 eV in PBEsol. Its other charges were started only there, and on another site its levels may differ.", "Aligned by the mean electrostatic potential, HSE06's valence-band top lies 0.13 eV below r²SCAN's, and its conduction-band bottom 0.14 eV above r²SCAN's, whose gap is 0.50 eV with the supercell's settings. Unless it is said below, a deep level stays put while those edges move, so its depth changes by that edge's shift.", "At a charge of +1, its nearest Si (at first 2.35 Å away) moves about 0.35 Å inwards, and its 4 nearest Cd (at first 2.73 Å away) move by up to 0.3 Å outwards. At a charge of 0, with one unpaired electron and 46% of the atoms' spin on two Cd and one Si, its nearest Si (at first 2.35 Å away) moves about 0.3 Å inwards, and its 4 nearest Cd (at first 2.73 Å away) move by up to 0.3 Å outwards and 0.3 Å inwards. At a charge of −1, its nearest Si (at first 2.35 Å away) moves about 0.1 Å inwards, and its 4 nearest Cd (at first 2.73 Å away) move about 0.35 Å inwards. At a charge of −2, with one unpaired electron and 42% of the atoms' spin on two Cd and one Si, its nearest Si (at first 2.35 Å away) moves about 0.15 Å inwards, and its 4 nearest Cd (at first 2.73 Å away) move about 0.4 Å inwards. At a charge of −3, its nearest Si (at first 2.35 Å away) moves about 0.25 Å inwards, and its 4 nearest Cd (at first 2.73 Å away) move about 0.4 Å inwards.", "These energies put the crystal 6 meV per atom above its competing phases of other formulas, which is within the functional's error, so it is taken as level with them, which narrows the chemical potentials' range or fixes them.", "At a charge of −2 the defect can capture a hole from the valence-band top, which frees 0.49 eV. The atoms then move, by 4.3 amu^½ Å in mass-weighted distance, and give 0.17 eV to phonons, so the emission peaks at 0.32 eV. Of that relaxation, 0.03 eV is the correction for the cell's size, mostly for the ions' polarisation beyond it. The motion and its forces are only those within the cell. By the forces that set off that motion, the phonons' mean energy is 17 meV, and so the Huang–Rhys factor is 9.8. That makes the band 0.13 eV wide at half its height in the cold, and 0.23 eV at 300 K. The two states' parabolas cross 0.15 eV up, which is the classical barrier to capture without light. Any error in HSE06's gap passes into these energies. Stiff modes rule the phonons' mean energy, so the Huang–Rhys factor is a lower bound. In our tests in GaN, this method's emission peaks were 0.15 to 0.9 eV too low.", "That near the conduction-band bottom, and at so high a charge, (−1/−2) and (−2/−3) may not lie in the gap at all, given the error of the correction for the cell's size.", "A separate search, for the crystal's doping limits, found this defect lower, with a formation energy at the valence-band top of 2.10 eV at a charge of −1, though perhaps on another site. So a stable charge or a level may be missing or wrong here.", "The level (+1/0) lies inside r²SCAN's own valence band, and would leave the gap if it moved with that edge to HSE06's. The level (−2/−3) lies inside r²SCAN's own conduction band, and would leave the gap if it moved with that edge to HSE06's. The level (+1/0) lies so near the valence-band top that the charge +1 may not be stable. The charges 0 and −2 are stable by 0.11 eV at most, which is within this method's error, so they may not all be stable.", "The remaining notes are on the crystal's structure and ground state.", "At its size, the gap in r²SCAN is typically 20 to 40% too narrow, by our tests, and can be under half the real one."], "on_the_method": {"known_error": "This sort of defect wasn't checked systematically, but donors' levels deeper than 0.1 eV were 0.4 eV from measured ones on average, and anion vacancies' 0.6 eV; formation energies were 0.5 eV off for Schottky and Frenkel pairs, nearly all in halides, and a like calculation of neutral oxygen vacancies was 0.8 eV off."}}, "run_times": {"this_property": ["Our DFT code, r²SCAN single point (28 atoms, 18 k-points): 19 s on 4 vCPUs (Intel Xeon).", "Our DFT code, HSE06 single point with band energies (28 atoms, 24 k-points, bands at 4 k-points): 5.4 min on 32 vCPUs (Intel Xeon).", "Our DFT code, r²SCAN single point with band energies (28 atoms, 32 k-points, bands at 4 k-points): 17 s on 16 vCPUs (Intel Xeon).", "Our DFT code, r²SCAN DFPT Γ-point phonons, permittivity and Born charges with their ground state (28 atoms, 36 k-points, 144-point k-mesh for the density and further k-points of its own for the field's response): 10 min on 16 vCPUs (Intel Xeon).", "pydefect, finite-size charge corrections, 23 runs: 2 to 3 s each on 4 vCPUs, summing to 55 s.", "Its runs, timed or not, include those on the perfect crystal, and any on an element, but not those behind its hull of competing phases."]}}